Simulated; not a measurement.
{"formula": "MgZnO2", "space_group": "P3m1", "property": "piezoelectric response", "method": {"name": "r²SCAN, from the Berry phases and stresses of strained cells, the Born charges and the vibrations at Γ, at 0 K", "program": "dft", "known_error": "In our tests of r²SCAN on three crystals like wurtzite, d₃₃ was 2 to 20% from the measured one, and a soft crystal's coefficients, or those whose electrons' and atoms' parts largely cancel, can be much further off."}, "notes": ["The coefficients are the independent ones of one domain, in Voigt's notation, with x along a and y in the plane of a and b. e is for a held strain, and d for a free crystal.", "The remaining notes are on the crystal's structure and ground state.", "The gap of an oxide of Zn, Cd, In or tetravalent Sn in r²SCAN is often half the real one."], "values": {"largest_longitudinal_e_C_per_m2": 1.51, "largest_longitudinal_d_pC_per_N": 16.4, "largest_shear_d_pC_per_N": 20.2, "size_of_hydrostatic_d_pC_per_N": 2.3, "largest_longitudinal_g_mV_m_per_N": 164, "largest_thickness_coupling_k2_percent": 15.9, "largest_shear_thickness_coupling_k2_percent": 21.7, "largest_clamped_film_e31f_C_per_m2": 1.47, "largest_harvesting_figure_GPa": 27.1, "e_C_per_m2": {"e15": 0.44, "e22": -0.01, "e31": 0.61, "e33": -1.51}, "d_pC_per_N": {"d15": 9.4, "d22": -0.2, "d31": 7.1, "d33": -16.4}, "elastic_constants_GPa": {"C11": 208, "C12": 116, "C13": 102, "C33": 180, "C44": 47.0, "C14": -1.1}}, "structure": {"cell": {"a": 3.261, "c": 5.128}, "sites": [["Mg", "1a", 0, 0, 0], ["Zn", "1b", "1/3", "2/3", 0.4939], ["O", "1a", 0, 0, 0.6131], ["O", "1b", "1/3", "2/3", 0.1078]], "relaxed_in": "r²SCAN", "starting_structure": "a calculated one from the Materials Project"}, "ground_state": {"method": "r²SCAN", "program": "dft", "energy_above_hull_meV_per_atom": 53, "magnetic_order": "none"}, "notes_on_the_results": {"notes": ["The longitudinal e is largest in size along c, at −1.51 C/m². Of that, +0.37 comes from the electrons with the atoms held, and −1.88 from the atoms' shifts, to which the vibration at 451 cm⁻¹ (53% Mg and 47% O, by kinetic energy) gives −1.39.", "A plate's most nearly longitudinal thickness vibration has a coupling k² of up to 15.9%, with the plate's normal along c. Along it, the static permittivity with the cell held is 7.5, and the stiffness against stretching is 180 GPa. A shear thickness vibration's k² is up to 21.7%, with the normal along (x, y, z) = (0.00, −0.56, 0.83). Its motion is along (x, y, z) = (0.00, 0.83, 0.56), with an e of 0.91 C/m² in size and a stiffness at zero field of 45.6 GPa. The static permittivity along that normal is 7.4.", "In a film that its substrate holds in the plane, the transverse coefficient e₃₁,f, which is the charge on its faces for a stretch in the plane, is up to 1.47 C/m² in size, with the film's normal along c. With that normal, e₃₁,f is +1.47 C/m² for any stretch in the plane. Of the +1.47, −0.42 comes from the electrons with the atoms held, and +1.89 from the atoms' shifts, to which the vibration at 451 cm⁻¹ (53% Mg and 47% O, by kinetic energy) gives +1.40. The harvesting figure e₃₁,f²/ε is up to 27.1 GPa, with the normal along c, where the film's relative permittivity is 9.0.", "In size, the largest longitudinal d is 16.4 pC/N, along c. The largest voltage coefficient g of a plate with electrodes on its faces, which is d over the free crystal's permittivity, both along its normal, is 164 mV m/N, along c. The largest shear coefficient of any cut is 20.2 pC/N in size, with the field along (x, y, z) = (0.00, −0.54, 0.84), and the shear in a plane that contains the field. The hydrostatic coefficient, which is the polarisation that an equal pressure on all sides gives, is 2.3 pC/N in size. For a field along the polar axis, in whichever sense gives the larger result, the least of the three principal strain coefficients is −7.1 pC/N."]}, "run_times": {"this_property": ["r²SCAN DFPT Γ-point phonons, permittivity and Born charges with their ground state (4 atoms, 384 k-points, further k-points of its own for the field's response): 30 s on 4 vCPUs (Intel Xeon Platinum 8488C).", "r²SCAN single point with Berry-phase polarisation, 5 runs (4 atoms, 320 k-points): 5 to 9 s each on 4 vCPUs, summing to 33 s.", "Together these used 4.2 vCPU-minutes."]}}